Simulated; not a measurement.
{"formula": "LaNiZn2", "space_group": "R3m", "property": "electric field gradients and quadrupole couplings", "method": {"name": "r²SCAN", "program": "our DFT code", "known_error": "In our tests on 74 crystals, 83 quadrupole couplings of various elements lay typically 10% from the measured ones, and within 25% four times in five, though small ones can be far off."}, "notes": ["The gradients are for atoms at rest. Vzz is the tensor's principal value of largest size. A coupling is the size of eQVzz/h, for the isotope's tabulated quadrupole moment Q (Stone, IAEA, INDC(NDS)-0833, 2021). A site's number counts its element's sites in the structure's order.", "The gradient at Ni is less sure than the known error says. In our repeats of gradients over 0.3 × 10²¹ V/m² that passed our other checks, our DFT code's and VASP's sizes differed by over a quarter at 17 of 48 sites of Ni and 12 of 44 of Ir, against 4% of all others."], "caution": "Some of these results are doubtful; see the notes after them.", "structure": {"cell": {"a": 4.279, "c": 14.818}, "sites": [["La", "3a", 0, 0, 0], ["Ni", "3a", 0, 0, 0.1852], ["Zn", "3a", 0, 0, 0.5185], ["Zn", "3a", 0, 0, 0.7998]], "relaxed_in": "r²SCAN", "starting_structure": "a calculated one from the Alexandria database"}, "values": {"sites": {"La": {"Vzz_1e21_V_per_m2": -3.6, "asymmetry": 0.0, "Vzz_axis": "along c (along its bonds to Ni and Zn)", "isotope": "139La", "quadrupole_coupling_size_MHz": 18.0, "highest_NQR_line_MHz": 3.85}, "Ni": {"Vzz_1e21_V_per_m2": 8.75, "asymmetry": 0.0, "isotope": "61Ni", "quadrupole_coupling_size_MHz": 34.3, "highest_NQR_line_MHz": 17.1}, "Zn1": {"Vzz_1e21_V_per_m2": 8.39, "asymmetry": 0.0, "isotope": "67Zn", "quadrupole_coupling_size_MHz": 24.7, "highest_NQR_line_MHz": 7.42}, "Zn2": {"Vzz_1e21_V_per_m2": 5.59, "asymmetry": 0.0, "isotope": "67Zn", "quadrupole_coupling_size_MHz": 16.5, "highest_NQR_line_MHz": 4.95}}}, "ground_state": {"method": "r²SCAN", "program": "our DFT code", "energy_above_hull_meV_per_atom": 72, "magnetic_order": "none"}, "notes_on_the_results": {"notes": ["At Ni, Zn1 and Zn2, a coarser mesh of k-points may change the gradient by up to a quarter, or by 0.04 × 10²¹ V/m² where it is small.", "The remaining notes are on the crystal's structure and ground state.", "The crystal lies 72 meV per atom above another structure of this formula, one built by analogy with a form of LaMg₂Ni, in space group Cmcm."]}, "run_times": {"this_property": ["Our DFT code, r²SCAN single point with electric field gradients (4 atoms, 16,000 k-points): 60 s on 16 vCPUs (Intel Xeon).", "Our DFT code, r²SCAN single point with electric field gradients (4 atoms, 5,600 k-points): 1.9 min on 4 vCPUs (Intel Xeon).", "Together these used 24 vCPU-minutes."]}}